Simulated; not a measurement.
{"formula": "In2VF4", "space_group": "I4/mmm", "property": "magnetic ordering temperature, exchange couplings and magnons", "method": {"name": "r²SCAN+U (U = 1 eV on V) fit to collinear orders' energies, with a classical Monte Carlo", "program": "The DFT code and UppASD 6.0.2", "known_error": "On oxides and fluorides with a U it was mostly too low, and came within a quarter of the measured ordering temperature for 7 of 9 in our first test but only 1 of 11 in a second, where it gave 0.1 to 2 times the measured one, and it was far too high for a ferromagnetic iodide."}, "notes": ["The couplings are from the energies of collinear orders, with the relaxed crystal held. 14 runs were made, in cells of up to 28 atoms. The k-meshes have 45 to 100 points.", "The Curie–Weiss temperature is much rougher than an ordering temperature, and can have the wrong sign where couplings compete.", "A coupling's neighbours are the number of such pairs that an atom of its first site has, on average.", "With the same couplings, quantum spins S would have mean-field and Curie–Weiss temperatures (S + 1)/S times as large as these classical ones.", "With a U the couplings and magnons may still be too strong. Classical spins order too low, which can hide that in the temperature.", "The remaining notes are on the crystal's structure and ground state.", "In our tests on five chlorides and bromides, the gap in r²SCAN with a U was up to 1.5 eV too narrow. We have tested no fluoride, whose gap may be several eV too narrow.", "r²SCAN+U can choose the wrong magnetic order, or give one to a crystal that really has none."], "caution": "Some of these results are doubtful; see the notes after them.", "structure": {"cell": {"a": 4.139, "c": 13.798}, "sites": [["In", "4e", 0, 0, 0.3476], ["V", "2a", 0, 0, 0], ["F", "4c", 0, 0.5, 0], ["F", "4e", 0, 0, 0.1506]], "relaxed_in": "r²SCAN+U (U = 1 eV on V)", "starting_structure": "a calculated one from the Alexandria database"}, "values": {"neel_temperature_K": 30, "mean_field_temperature_K": 73, "curie_weiss_temperature_K": -74, "model_keeps_the_order": true, "magnon_bandwidth_meV": 13, "fastest_magnon_speed_km_per_s": 5.6, "mean_spins_with_what_they_induce_μB": {"V": 3.0}, "chief_couplings": [{"pair": "V–V", "distance_Å": 4.14, "neighbours": 4, "spins": "opposed", "J_meV": -4.74}, {"pair": "V–V", "distance_Å": 5.85, "neighbours": 4, "spins": "parallel", "J_meV": -0.02}]}, "ground_state": {"method": "r²SCAN+U", "program": "dft", "energy_above_hull_meV_per_atom": 121, "magnetic_order": "antiferromagnetic"}, "notes_on_the_results": {"notes": ["They are fitted to E = −Σ J e·e over pairs of unit vectors, so a positive J favours parallel spins. There are 4 couplings, out to 8.3 Å, which take in those of longer bonds. Of the couplings, 2 are too small to tell from none, and taken as none. The fit misses the energies by 0.02 meV per spin, where those energies span 19 meV per spin.", "All of one atom's couplings add up to: V +18.9 meV. In such a sum each counts as positive where it favours this order. In the model, parallel spins lie 19 meV per spin above this order, with the structure held.", "In the model this order is stable against every small turn, so no spiral, canting or other order lies lower.", "In one direction its order has next to no stiffness, since its layers or chains are hardly coupled or since couplings cancel, and a lone layer or chain of such spins never quite orders. So the Monte Carlo's figure is only an estimate: the temperature at which the order spreads across the finite sample that was simulated, or across one of its layers. Whether and where the real crystal orders would depend on its anisotropy and on quantum fluctuations, which are left out.", "The magnons are from linear spin-wave theory without anisotropy. The long waves' speed in the slowest direction couldn't be settled."]}, "run_times": {"this_property": ["r²SCAN+U single point, 4 runs (14 atoms, spin-polarised): from 10 s (100 k-points) to 19 s (96 k-points) on 4 vCPUs (AMD EPYC), summing to 58 s.", "r²SCAN+U single point, 10 runs (spin-polarised): from 7 s (14 atoms, 96 k-points) to 36 s (28 atoms, 48 k-points) on 16 vCPUs, summing to 2.8 min.", "UppASD, classical Heisenberg Monte Carlo temperature scan with the model's ground state and spin waves (2 spins and 8 couplings per cell, supercells of some thousands of spins): 38 s on 16 vCPUs (Intel Xeon).", "Together these used 59 vCPU-minutes."]}}